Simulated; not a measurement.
{"material": "amorphous SiO₂/largely crystalline HfO₂ with an oxide layer of 75% Sc and 25% Zr", "family": "dipole layers between amorphous silica and largely crystalline hafnia", "design": {"dopant": "Sc", "codopant": "Zr", "share": 25}, "added_cations_1e14_per_cm2": {"Sc": 5.44, "Zr": 1.81}, "method": "Learned potentials made this structure. NEP89 quenched the two films, and PET-MAD relaxed them, and then, with every mass set to 25 u, melted the middle of the stack at 5000 K, held it at 3200 K for 4.5 ps, cooled it to 1400 K in 9 ps and then to 100 K, and relaxed it. r²SCAN at 500 eV (PAW, Γ point, dipole correction) then relaxed it for up to 12 steps, towards 0.12 eV/Å. Atoms tagged 0 stayed where the potentials put them, and those tagged 2 moved as one body. The undoped stacks' and crystalline oxides' values were calculated beforehand in the DFT code, with the same PAW files. A threshold shift is the vacuum step of a blank, which is the same stack with a layer of HfO₂, less this stack's.", "check_against_measurements": "This method missed its check: for six elements, differences between mean shifts were 0.32 V off, where 0.25 was allowed and predicting no change gives 0.44. That supports a large change's direction, and not its size. The other quantities are unchecked. Measured with Sc alone, in other stacks: −0.05 V for a whole film of its oxide, with fixed charge taken out (Adachi et al., ECS Transactions 11(4), 157, 2007). No measured shift was compared for Zr.", "limits": "There is no silicon channel, gate metal or fixed charge, and the layer was put at the interface by hand. The potentials have no explicit long-range electrostatics. PET-MAD's energies favour large dipoles more than r²SCAN's do, so it probably exaggerates differences between layers. The slab's free faces can set its gap. The melt's height is fixed by an assumed volume for each oxide, which the added thickness mostly repeats.", "note": "This is one small glass. Its step scatters from glass to glass by 0.6 to 1.2 V, depending on the layer, so only the mean of many is a prediction. A state's shares are as the DFT code divides it among the atoms, and another division would give other shares.", "zero_of_the_shifts": "The blank only adds HfO₂ to HfO₂, which should shift nothing, yet its vacuum step lies 0.26 ± 0.05 V from that of the stack with no layer, for an unknown cause. So the zero of these shifts is unsure by about that much, and those from the blank were mostly more negative than the measured ones. This layer's mean shift is negative from the blank and positive from the stack with no layer, so the calculation doesn't show which way it moves a threshold.", "threshold_shift_of_all_cells_V": {"mean": -0.124, "standard_error": 0.065, "cells": 127, "mean_from_the_stack_with_no_layer": 0.14}, "r2SCAN": {"vacuum_step_hafnia_less_silica_eV": -0.775, "slab_gap_eV": 4.177, "highest_filled_state_shares": {"O": 0.95, "Si": 0.0, "Hf": 0.05, "Zr": 0.0, "Sc": 0.0}, "lowest_empty_state_shares": {"O": 0.35, "Si": 0.1, "Hf": 0.04, "Zr": 0.04, "Sc": 0.47}, "threshold_shift_V": 0.027, "largest_force_left_eV_per_angstrom": 0.118, "dopants": {"Sc": {"effective_coordination_number": 4.78, "oxygen_bond_angstrom": 2.081, "share_of_its_oxygens_on_Si": 0.43, "share_of_its_oxygens_on_Hf": 0.57}, "Zr": {"effective_coordination_number": 5.29, "oxygen_bond_angstrom": 2.072, "share_of_its_oxygens_on_Si": 0.75, "share_of_its_oxygens_on_Hf": 0.25}}, "Si_O_Si_bridges": 41, "oxygens_on_one_Si": 14, "O_O_bonds": 0}, "structure_from_the_learned_potentials": {"cell_angstrom": [10.5, 10.5, 27.0], "elements": "O Si Si O Si Si O O O O O O O O Si Si O Si O O Si O Si O O O O O O O O O Si Si Si Si O Si O O O O O O O O O Si Si Si O O Si O Si Si Si O O Si O Si O O O O O O O O Si O O O O Hf O Hf Hf O O Hf O O Hf O O O O O O O O O Hf O O O O Hf Hf O Hf Hf Hf O O Hf O Hf O O Hf Hf Hf O Hf O Hf Hf O Hf O O O O O O O O O O O O Hf O O Hf O O Hf Hf O O O Zr O O O Sc O Sc O O O O Zr O Sc O O Sc O Sc Sc", "tags": "001111010100100111101010100001111000001110011111100001000101111000001001212112212111211222221112121212211222212222211212111111122121111222211212111111111111111111111", "positions_angstrom": [[3.792, 8.636, 7.466], [7.759, 6.128, 5.733], [9.814, 1.152, 9.251], [6.713, 6.73, 11.464], [10.382, 8.789, 8.666], [1.597, 10.124, 10.645], [2.529, 9.743, 5.537], [3.941, 5.219, 9.69], [0.84, 8.974, 7.34], [9.587, 7.39, 8.776], [9.82, 1.981, 7.868], [0.315, 0.647, 5.848], [0.83, 8.803, 10.005], [5.934, 2.507, 5.442], [5.158, 8.145, 8.207], [3.907, 1.836, 13.337], [1.495, 6.049, 10.859], [3.182, 1.175, 8.843], [7.191, 5.407, 13.719], [5.305, 6.587, 7.825], [0.418, 5.418, 11.998], [7.894, 6.068, 7.344], [6.0, 6.24, 14.505], [7.062, 10.428, 5.396], [5.85, 2.933, 9.715], [6.581, 5.103, 5.284], [7.075, 1.338, 7.594], [5.059, 8.904, 5.159], [7.426, 7.683, 5.324], [5.362, 8.348, 9.759], [1.611, 9.628, 12.174], [2.655, 2.038, 12.302], [8.985, 3.708, 10.656], [0.003, 4.905, 5.871], [1.467, 10.311, 6.621], [2.9, 5.617, 5.666], [6.392, 8.9, 7.464], [5.436, 4.038, 5.75], [6.658, 7.747, 14.332], [3.981, 7.18, 11.49], [6.67, 0.524, 10.086], [0.161, 3.307, 5.718], [8.515, 2.015, 5.545], [6.128, 6.28, 16.134], [0.592, 0.911, 10.29], [8.892, 2.171, 10.172], [2.888, 2.559, 9.598], [7.743, 5.72, 12.24], [6.119, 1.505, 8.928], [7.073, 1.446, 5.976], [10.377, 5.223, 7.47], [4.625, 1.343, 8.174], [3.629, 8.592, 5.83], [8.941, 4.844, 9.517], [6.535, 8.962, 5.825], [9.963, 1.967, 6.248], [4.356, 5.309, 8.089], [3.395, 4.64, 12.038], [9.2, 5.596, 5.15], [3.146, 5.877, 11.039], [3.017, 10.451, 9.949], [5.485, 7.858, 11.289], [9.414, 10.11, 8.849], [1.372, 5.433, 5.198], [4.016, 4.548, 5.079], [2.956, 5.472, 7.291], [5.168, 4.098, 7.365], [2.117, 0.875, 7.695], [10.433, 3.909, 11.504], [3.246, 7.139, 5.258], [9.157, 5.873, 8.323], [5.186, 2.006, 12.326], [4.006, 7.292, 21.921], [9.227, 6.644, 16.228], [0.508, 10.106, 21.876], [5.703, 10.417, 17.825], [3.936, 9.069, 18.22], [0.508, 3.486, 20.387], [4.008, 8.738, 20.399], [5.845, 3.736, 16.348], [5.76, 4.901, 19.905], [2.268, 5.28, 17.798], [7.527, 6.301, 18.113], [3.883, 2.969, 14.477], [4.007, 3.485, 20.389], [0.858, 3.316, 14.386], [2.446, 4.033, 16.258], [5.76, 10.151, 19.915], [0.507, 4.851, 21.862], [7.506, 10.105, 21.876], [7.51, 4.852, 21.862], [2.258, 4.9, 19.906], [7.516, 3.742, 18.282], [0.718, 0.652, 14.314], [2.227, 0.056, 17.83], [7.505, 2.048, 21.917], [9.404, 6.26, 12.059], [7.505, 7.292, 21.92], [9.167, 3.764, 16.321], [5.757, 6.148, 21.492], [9.321, 10.426, 14.314], [4.006, 2.046, 21.92], [0.508, 8.739, 20.402], [0.535, 2.617, 16.295], [7.491, 2.51, 16.635], [2.258, 2.371, 20.104], [9.258, 7.625, 20.11], [7.508, 8.739, 20.4], [9.256, 10.151, 19.92], [5.77, 5.117, 17.828], [5.757, 7.624, 20.109], [2.257, 10.152, 19.917], [9.257, 6.146, 21.492], [9.256, 0.904, 21.501], [2.257, 6.147, 21.492], [0.375, 9.001, 18.189], [9.279, 5.168, 17.773], [0.508, 2.048, 21.916], [9.24, 10.444, 17.793], [5.757, 0.9, 21.498], [4.069, 6.294, 17.82], [0.439, 7.776, 16.481], [0.494, 6.332, 18.006], [9.14, 1.28, 15.966], [0.572, 3.783, 18.108], [3.909, 0.369, 13.996], [3.809, 8.437, 14.531], [9.257, 2.372, 20.106], [4.012, 10.104, 21.873], [2.074, 9.24, 16.291], [4.009, 4.851, 21.862], [5.76, 9.01, 16.339], [7.52, 1.058, 18.047], [2.314, 1.489, 16.342], [7.534, 7.739, 16.638], [9.258, 4.9, 19.904], [5.756, 2.372, 20.105], [7.506, 3.487, 20.387], [2.258, 7.626, 20.109], [4.047, 3.773, 18.263], [4.081, 2.539, 16.575], [2.257, 0.902, 21.499], [7.52, 9.008, 18.257], [0.508, 7.292, 21.921], [4.506, 5.784, 14.223], [4.25, 3.123, 10.907], [5.77, 9.149, 12.194], [7.809, 4.204, 11.634], [1.149, 5.788, 13.342], [7.484, 0.352, 11.941], [5.755, 1.242, 16.205], [2.197, 9.674, 14.263], [4.033, 1.079, 18.084], [9.059, 9.205, 16.138], [8.978, 9.368, 12.386], [9.162, 1.402, 12.826], [5.543, 9.511, 14.28], [0.403, 1.076, 17.868], [2.715, 4.798, 14.349], [2.107, 6.626, 16.101], [0.308, 8.538, 14.314], [0.599, 2.099, 12.917], [7.228, 0.116, 13.982], [10.482, 8.236, 12.415], [3.771, 7.87, 16.499]]}, "structure_after_r2SCAN": {"cell_angstrom": [10.5, 10.5, 27.0], "elements": "O Si Si O Si Si O O O O O O O O Si Si O Si O O Si O Si O O O O O O O O O Si Si Si Si O Si O O O O O O O O O Si Si Si O O Si O Si Si Si O O Si O Si O O O O O O O O Si O O O O Hf O Hf Hf O O Hf O O Hf O O O O O O O O O Hf O O O O Hf Hf O Hf Hf Hf O O Hf O Hf O O Hf Hf Hf O Hf O Hf Hf O Hf O O O O O O O O O O O O Hf O O Hf O O Hf Hf O O O Zr O O O Sc O Sc O O O O Zr O Sc O O Sc O Sc Sc", "tags": "001111010100100111101010100001111000001110011111100001000101111000001001212112212111211222221112121212211222212222211212111111122121111222211212111111111111111111111", "positions_angstrom": [[3.792, 8.636, 7.466], [7.759, 6.128, 5.733], [9.761, 1.169, 9.257], [6.57, 6.781, 11.461], [10.375, 8.803, 8.668], [1.538, 10.176, 10.673], [2.529, 9.743, 5.537], [3.902, 5.256, 9.681], [0.84, 8.974, 7.34], [9.593, 7.394, 8.767], [9.82, 1.981, 7.868], [0.315, 0.647, 5.848], [0.815, 8.846, 10.006], [5.934, 2.507, 5.442], [5.158, 8.145, 8.207], [3.748, 1.96, 13.357], [1.387, 6.052, 10.777], [3.173, 1.189, 8.85], [7.044, 5.505, 13.713], [5.305, 6.587, 7.825], [0.296, 5.501, 11.938], [7.894, 6.068, 7.344], [5.848, 6.348, 14.502], [7.062, 10.428, 5.396], [5.811, 2.958, 9.717], [6.581, 5.103, 5.284], [7.075, 1.338, 7.594], [5.059, 8.904, 5.159], [7.426, 7.683, 5.324], [5.316, 8.394, 9.753], [1.502, 9.699, 12.207], [2.51, 2.136, 12.31], [8.884, 3.742, 10.665], [0.003, 4.905, 5.871], [1.467, 10.311, 6.621], [2.9, 5.617, 5.666], [6.392, 8.9, 7.464], [5.436, 4.038, 5.75], [6.498, 7.856, 14.338], [3.842, 7.248, 11.438], [6.648, 0.56, 10.092], [0.161, 3.307, 5.718], [8.515, 2.015, 5.545], [5.971, 6.388, 16.132], [0.526, 0.947, 10.303], [8.83, 2.215, 10.148], [2.882, 2.59, 9.572], [7.614, 5.782, 12.229], [6.102, 1.531, 8.932], [7.073, 1.446, 5.976], [10.377, 5.223, 7.47], [4.625, 1.343, 8.174], [3.629, 8.592, 5.83], [8.89, 4.862, 9.512], [6.535, 8.962, 5.825], [9.963, 1.967, 6.248], [4.356, 5.309, 8.089], [3.286, 4.707, 12.019], [9.2, 5.596, 5.15], [3.041, 5.92, 10.999], [2.969, 10.504, 9.992], [5.355, 7.92, 11.289], [9.396, 10.12, 8.836], [1.372, 5.433, 5.198], [4.016, 4.548, 5.079], [2.956, 5.472, 7.291], [5.168, 4.098, 7.365], [2.117, 0.875, 7.695], [10.317, 3.969, 11.526], [3.246, 7.139, 5.258], [9.157, 5.873, 8.323], [5.058, 2.115, 12.378], [3.799, 7.472, 21.934], [9.042, 6.783, 16.254], [0.301, 10.286, 21.89], [5.512, 10.562, 17.826], [3.746, 9.233, 18.227], [0.301, 3.666, 20.4], [3.801, 8.918, 20.412], [5.644, 3.867, 16.365], [5.553, 5.081, 19.918], [2.077, 5.425, 17.807], [7.325, 6.474, 18.138], [3.685, 3.1, 14.492], [3.8, 3.666, 20.402], [0.678, 3.455, 14.396], [2.254, 4.168, 16.269], [5.553, 10.331, 19.928], [0.3, 5.032, 21.874], [7.298, 10.286, 21.889], [7.303, 5.033, 21.875], [2.051, 5.08, 19.919], [7.316, 3.912, 18.283], [0.558, 0.77, 14.336], [2.035, 0.209, 17.846], [7.298, 2.228, 21.93], [9.267, 6.325, 12.026], [7.298, 7.473, 21.933], [8.972, 3.911, 16.343], [5.55, 6.328, 21.504], [9.18, 10.511, 14.348], [3.799, 2.226, 21.933], [0.301, 8.92, 20.415], [0.342, 2.767, 16.317], [7.298, 2.658, 16.645], [2.051, 2.551, 20.117], [9.051, 7.805, 20.123], [7.3, 8.919, 20.413], [9.049, 10.332, 19.933], [5.576, 5.26, 17.835], [5.55, 7.805, 20.122], [2.05, 10.332, 19.93], [9.05, 6.327, 21.505], [9.049, 1.084, 21.514], [2.05, 6.328, 21.504], [0.177, 9.172, 18.209], [9.078, 5.326, 17.788], [0.3, 2.228, 21.929], [9.043, 10.604, 17.812], [5.55, 1.081, 21.511], [3.884, 6.446, 17.814], [0.256, 7.92, 16.521], [0.306, 6.492, 18.032], [8.955, 1.417, 15.966], [0.378, 3.948, 18.114], [3.756, 0.497, 14.026], [3.644, 8.56, 14.552], [9.05, 2.553, 20.119], [3.804, 10.284, 21.886], [1.897, 9.37, 16.323], [3.802, 5.032, 21.875], [5.574, 9.134, 16.344], [7.326, 1.228, 18.061], [2.115, 1.622, 16.354], [7.344, 7.88, 16.657], [9.051, 5.08, 19.917], [5.549, 2.552, 20.118], [7.299, 3.667, 20.4], [2.051, 7.806, 20.122], [3.836, 3.935, 18.27], [3.881, 2.677, 16.591], [2.05, 1.083, 21.512], [7.323, 9.179, 18.26], [0.3, 7.472, 21.934], [4.351, 5.907, 14.215], [4.196, 3.196, 10.908], [5.596, 9.21, 12.207], [7.692, 4.264, 11.618], [1.02, 5.943, 13.269], [7.43, 0.426, 11.962], [5.562, 1.364, 16.206], [2.048, 9.798, 14.303], [3.845, 1.237, 18.097], [8.887, 9.339, 16.16], [8.898, 9.446, 12.421], [9.024, 1.494, 12.811], [5.384, 9.628, 14.273], [0.203, 1.241, 17.882], [2.539, 4.939, 14.367], [1.916, 6.758, 16.103], [0.157, 8.662, 14.368], [0.459, 2.2, 12.942], [7.098, 0.192, 13.984], [10.388, 8.292, 12.482], [3.595, 8.011, 16.517]]}, "run_times": ["melt and quench of 2 cells with the learned potential PET-MAD, 64 runs (165 atoms): 1,986 to 4,777 s each on 4 vCPUs (AMD EPYC, Intel Xeon).", "r²SCAN relaxation, 128 runs (165 atoms): 116 to 967 s each on 16 vCPUs (AMD EPYC, Intel Xeon).", "HSE06 single point, 4 runs (165 atoms): 430 to 681 s each on 16 vCPUs (AMD EPYC)."]}